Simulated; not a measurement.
{"formula": "Na2CeAg2S4", "space_group": "C2/m", "property": "band gap", "method": {"name": "HSE06, without phonons or spin–orbit coupling, but for the values that name the coupling", "program": "dft", "known_error": "In our three tests on gaps that end in an empty f level, HSE06 without spin–orbit coupling lay 0 to 1.1 eV above the measured optical gap."}, "notes": ["The change that spin–orbit coupling makes to the gap is from HSE06 made self-consistent with it.", "Coordinates of k are in the reciprocal axes of the conventional cell.", "The remaining notes are on the crystal's structure and ground state.", "r²SCAN leaves the 4f electron of trivalent Ce at the Fermi level, which can make an insulator a metal. A partly filled 4f shell has several states in r²SCAN, and a calculation can end in one that is up to 0.1 eV per atom above the lowest."], "caution": "The crystal's structure or ground state is in some doubt; see the notes after the results.", "values": {"band_gap_eV": 1.54, "gap_type": "indirect", "valence_top_at": "Γ", "conduction_bottom_at": "zone-boundary point k = (0.5, 0.5, −0.5)", "least_direct_gap_eV": 1.82, "least_direct_gap_at": "Γ", "band_gap_with_spin_orbit_eV": 1.44, "least_direct_gap_with_spin_orbit_eV": 1.7}, "structure": {"cell": {"a": 14.973, "b": 4.053, "c": 7.541, "beta": 118.14}, "sites": [["Na", "4i", 0.1514, 0, 0.5466], ["Ag", "4i", 0.3253, 0, 0.0398], ["Ce", "2a", 0, 0, 0], ["S", "4i", 0.2088, 0, 0.2112], ["S", "4i", 0.4879, 0, 0.7404]], "relaxed_in": "r²SCAN", "starting_structure": "a calculated one from the Alexandria database"}, "ground_state": {"method": "r²SCAN", "program": "dft", "energy_above_hull_meV_per_atom": 31, "band_gap_eV": 0.73, "magnetic_order": "none"}, "notes_on_the_results": {"notes": ["The remaining notes are on the crystal's structure and ground state.", "Its Ce comes out tetravalent, with no moment, which is doubtful in a compound without N, O, F or Cl: in our tests Ce was trivalent in all 30 such compounds that had a gap and a measured structure, though most of their formulas ask for that. So the real crystal, if it exists, may have moments on Ce, and then a narrower gap or none, whatever the method's usual error."]}, "run_times": {"this_property": ["HSE06 single point with band energies, 2 runs (9 atoms, bands at 4 k-points): 71 s (48 k-points) and 1.7 min (80 k-points) on 16 vCPUs (Intel Xeon).", "r²SCAN+SOC single point with band energies (9 atoms, 60 k-points, with a search for the band edges over many further k-points): 14 s on 16 vCPUs (Intel Xeon).", "HSE06+SOC single point with band energies (9 atoms, 48 k-points, bands at 1 k-point): 9.8 min on 16 vCPUs (AMD EPYC).", "Together these used 3.4 vCPU-hours."]}}